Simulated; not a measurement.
{"formula": "BaLa5In4", "space_group": "P4/mmm", "property": "Bader charges", "method": {"name": "r²SCAN, with Bader's analysis of the density", "program": "our DFT code", "known_error": "In our tests on over 100 crystals, our DFT code's and VASP's mean charges of an element differed by 0.01 e in the median, and by about 0.3 e at most, in perchlorates, where our DFT code's match a calculation with all the electrons."}, "notes": ["Sites are numbered by element in the order of the structure's list, and are given only where an element's atoms differ by 0.05 e or more.", "A Bader charge is not an oxidation state: in a salt it's usually smaller, and in an alloy it also counts how the atoms share the space.", "Our own script averages the atoms' charges, and gives any maximum of the density on a bond between two like atoms of a non-metal or metalloid to those atoms.", "Electrons between the atoms, as in an electride, count as an atom's unless the density has a maximum there."], "structure": {"cell": {"a": 3.956, "c": 22.305}, "sites": [["Ba", "1a", 0, 0, 0], ["La", "1d", 0.5, 0.5, 0.5], ["La", "2h", 0.5, 0.5, 0.1489], ["La", "2h", 0.5, 0.5, 0.3233], ["In", "2g", 0, 0, 0.2317], ["In", "2g", 0, 0, 0.4116]], "relaxed_in": "r²SCAN", "starting_structure": "a calculated one from the Alexandria database"}, "values": {"mean_charges_e": {"Ba": 0.48, "La": 0.93, "In": -1.28}, "charges_of_unlike_sites_e": {"La1": 1.19, "La2": 0.55, "La3": 1.18, "In1": -1.37, "In2": -1.2}, "mean_basin_volumes_Å3": {"Ba": 42.9, "La": 31.9, "In": 36.7}}, "ground_state": {"method": "r²SCAN", "program": "our DFT code", "energy_above_hull_meV_per_atom": 90, "magnetic_order": "none"}, "run_times": {"this_property": ["Our DFT code, r²SCAN single point with Bader charges (10 atoms, 324 k-points): 44 s on 4 vCPUs (Intel Xeon)."]}}